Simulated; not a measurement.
{"formula": "SrGd2F8", "space_group": "C2/m", "property": "band gap", "method": {"name": "HSE06, without phonons or spin–orbit coupling", "program": "dft", "known_error": "In our tests on 19 halides to which it gave over 6 eV, HSE06 was 2 eV narrower than the measured gap on average."}, "notes": ["HSE06 with spin–orbit coupling isn't set up here for magnets.", "Coordinates of k are in the reciprocal axes of the conventional cell.", "The remaining notes are on the crystal's structure and ground state.", "r²SCAN can choose the wrong magnetic order, or give one to a crystal that really has none."], "caution": "The crystal's structure or ground state is in some doubt; see the notes after the results.", "values": {"band_gap_eV": 9.2, "gap_type": "indirect", "valence_top_at": "zone-boundary point k = (0, 1, 0)", "conduction_bottom_at": "Γ", "least_direct_gap_eV": 9.25, "least_direct_gap_at": "Γ", "band_gap_with_spin_orbit_eV": null}, "structure": {"cell": {"a": 6.989, "b": 10.38, "c": 4.256, "beta": 102.39}, "sites": [["Sr", "2a", 0, 0, 0], ["Gd", "4h", 0, 0.3217, 0.5], ["F", "4g", 0, 0.2433, 0], ["F", "4i", 0.3752, 0, 0.201], ["F", "8j", 0.1885, 0.1343, 0.5729]], "relaxed_in": "r²SCAN", "starting_structure": "a calculated one, made by putting other elements into a structure from the Materials Project or the Crystallography Open Database and relaxing it with the learned potential PET-OMat"}, "ground_state": {"method": "r²SCAN", "program": "dft", "energy_above_hull_meV_per_atom": 26, "band_gap_eV": 6.35, "magnetic_order": "antiferromagnetic", "kind_of_order_is_decided_in_this_method": false}, "notes_on_the_results": {"notes": ["The remaining notes are on the crystal's structure and ground state.", "The magnetic order is undecided, since the lowest states are too close to rank with confidence.", "The gap depends on the order: in r²SCAN and on the same k-points, another state, with a net moment of 14.0 μB per formula unit, has a gap that is 0.11 eV narrower."]}, "run_times": {"this_property": ["HSE06 single point with band energies (11 atoms, 36 k-points, bands at 5 k-points, spin-polarised): 34 s on 16 vCPUs (Intel Xeon)."]}}